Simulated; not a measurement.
{"formula": "La2MgGa3", "space_group": "Fmmm", "property": "magnetic moments under pressure", "method": {"name": "r²SCAN, from cells of slightly less and more volume with the shape and atoms relaxed, at 0 K", "program": "dft", "known_error": "In our tests of r²SCAN on three strongly magnetic metals, the net moment's fall with pressure was within 12% of the measured one in two of them, but three times too small in YFe₂, and in 29 crystals whose d ln m/d ln V was 1 or more, another meta-GGA found no magnetic order in half, and typically differed by a factor of two in the rest."}, "caution": "Some of these results are doubtful; see the notes after them.", "structure": {"cell": {"a": 8.428, "b": 9.07, "c": 15.65}, "sites": [["La", "8f", 0.25, 0.25, 0.25], ["La", "8g", 0.2476, 0, 0], ["Mg", "8i", 0, 0, 0.3329], ["Ga", "8i", 0, 0, 0.1621], ["Ga", "16m", 0, 0.2435, 0.0808]], "relaxed_in": "r²SCAN", "starting_structure": "a calculated one from the Alexandria database"}, "values": {"log_moment_slope_with_log_volume": null, "hydrostatic_bulk_modulus_GPa": null}, "ground_state": {"method": "r²SCAN", "program": "dft", "energy_above_hull_meV_per_atom": 90, "magnetic_order": "ferromagnetic", "kind_of_order_is_decided_in_this_method": false}, "notes_on_the_results": {"notes": ["Under pressure the stress doesn't follow the strain smoothly, as happens near a transition, so the numbers that follow may be far off, and don't count as results. With 2% less and more volume (steps of 0.02 in ln V), and the shape and atoms relaxed, in the same magnetic order, the pressure changes by +0.31 and −0.93 GPa, which is a bulk modulus of 31.0 GPa. Each 1% of volume changes a by 1.56%, b by −0.27% and c by −0.29%. The moments are lost when squeezed, so no slope is given. From the squeezed cell to the stretched one, the integral of the spin density's size is 0.000, 0.081 and 0.117 μB per atom.", "Its elastic constants didn't settle whether the structure is mechanically stable, and these results are for it with its symmetry kept.", "The remaining notes are on the crystal's structure and ground state.", "The magnetic order is undecided, since the lowest states are too close to rank with confidence. DFT often gives a metal weak moments that the real one lacks, so this one's may not be real."]}, "run_times": {"this_property": ["r²SCAN relaxation in a fixed cell, 10 runs (12 atoms, 288 k-points, spin-polarised): from 90 s (4 steps) to 3.3 min (3 steps) on 16 vCPUs (Intel Xeon), summing to 22 min."]}}